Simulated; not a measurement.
{"formula": "GaBF4", "space_group": "I-42m", "property": "band gap under pressure", "method": {"name": "r²SCAN, from cells of slightly less and more volume with the shape and atoms relaxed, at 0 K", "program": "dft", "known_error": "In our tests of r²SCAN on nine mostly stiff crystals without moments, the gap's dE/d ln V was on average 1.0 eV from the measured one and its dE/dP 7 meV per GPa, though a soft crystal's error per GPa can be many times that."}, "notes": ["The remaining notes are on the crystal's structure and ground state.", "The gap of a halide in r²SCAN is typically 25 to 35% too narrow, by our tests."], "caution": "Some of these results are doubtful; see the notes after them.", "structure": {"cell": {"a": 5.218, "c": 6.757}, "sites": [["Ga", "2a", 0, 0, 0], ["B", "2b", 0, 0, 0.5], ["F", "8i", 0.1544, 0.1544, 0.3787]], "relaxed_in": "r²SCAN", "starting_structure": "a calculated one, made by putting other elements into a structure from the Materials Project or the Crystallography Open Database and relaxing it with the learned potential PET-OMat"}, "values": {"gap_slope_with_pressure_meV_per_GPa": -145, "gap_slope_with_log_volume_eV": 2.92, "least_direct_gap_slope_with_log_volume_eV": 2.23, "hydrostatic_bulk_modulus_GPa": 20.2}, "ground_state": {"method": "r²SCAN", "program": "dft", "energy_above_hull_meV_per_atom": 29, "band_gap_eV": 5.27, "magnetic_order": "none"}, "notes_on_the_results": {"notes": ["With 2% less and more volume (steps of 0.02 in ln V), and the shape and atoms relaxed, the pressure changes by +0.43 and −0.38 GPa, which is a bulk modulus of 20.2 GPa. Each 1% of volume changes a by 0.38% and c by 0.25%.", "The r²SCAN gap changes by −59 meV when squeezed and by +58 meV when stretched, so dE/d ln V is 2.92 eV and dE/dP is −144.7 meV per GPa.", "The least direct gap changes by −45 meV when squeezed and by +44 meV when stretched, so its dE/d ln V is 2.23 eV and its dE/dP is −110.6 meV per GPa.", "A small strain leads to a lower energy, so the structure may be unstable, and these results are for it with its symmetry kept.", "The remaining notes are on the crystal's structure and ground state.", "Another structure of this formula, one built by analogy with a form of InBF₄, in space group Pnma, lies 18 meV per atom below the crystal."]}, "run_times": {"this_property": ["r²SCAN relaxation in a fixed cell, 5 runs (6 atoms, 432 k-points): from 8 s (1 step) to 16 s (3 steps) on 4 vCPUs (AMD EPYC), summing to 56 s.", "r²SCAN single point with band energies, 3 runs (6 atoms, 5×5×5 k-mesh, bands at 40 k-points): 6 to 9 s each on 4 vCPUs (AMD EPYC), summing to 23 s.", "Together these used 5.3 vCPU-minutes."]}}